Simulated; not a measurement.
{"formula": "Zr5Al4", "space_group": "P6_3/mcm", "property": "pair of antisites", "of": {"defect": "Al and Zr on each other's sites", "charge": 0}, "method": {"name": "r²SCAN supercell, relaxed in a fixed cell", "program": "dft", "known_error": "It wasn't checked against measurement; in our tests larger cells changed it by up to 0.52 eV, and may change it by more where the two atoms aren't neighbours or leave their sites."}, "notes": ["Two nearby atoms of unlike elements, from among Al and Zr, were exchanged in a supercell of 54 atoms that repeats every 10.2 Å, and all atoms were relaxed in the fixed cell.", "An element's sites are numbered in the order in which the structure lists them."], "structure": {"cell": {"a": 8.441, "c": 5.794}, "sites": [["Zr", "4d", "1/3", "2/3", 0], ["Zr", "6g", 0.2902, 0, 0.25], ["Al", "2b", 0, 0, 0], ["Al", "6g", 0.63, 0, 0.25]], "relaxed_in": "r²SCAN", "starting_structure": "a calculated one from the Materials Project"}, "values": {"energy_to_exchange_two_nearby_atoms_eV": 1.4}, "ground_state": {"method": "r²SCAN", "program": "dft", "energy_above_hull_meV_per_atom": 64, "magnetic_order": "none"}, "notes_on_the_results": {"notes": ["The cheapest pair is Al2–Zr1 (3.04 Å), whose exchange takes 1.40 eV.", "The mean distance to the atoms that were nearest to each site goes from 2.96 to 3.07 Å with Zr on Al2's site (1 Al and 8 Zr, which end at 2.91 to 3.17 Å) and from 3.00 to 3.01 Å with Al on Zr1's site (3 Zr and 5 Al, which end at 2.86 to 3.16 Å). The only distance that shortens by 0.4 Å or more, to under 3.6 Å, is Zr–Zr, from 3.79 to 3.39 Å.", "One Zr lies 7.2 Å away, about as far as the supercell reaches, yet its bond to one Zr, which is 5.6 Å from the defect, goes from 3.40 to 3.57 Å. So the distortion may be that of the defect and its copies together, and a lone one's may differ. A learned potential (PET-OMat) gave DFT its first guesses, and found no other low minimum by pushing the atoms around this pair, leaving aside any in which it goes back. Also relaxed: Al1–Zr2 (2.85 Å), 0.02 eV higher; Al1–Zr1 (4.87 Å), 0.03 eV higher; Al2–Zr2 (2.97 Å), 0.30 eV higher; Al2–Zr2 (2.85 Å), 0.38 eV higher; Al2–Zr2 (2.87 Å), 0.81 eV higher. Part of that comparison is only on the relaxation's coarser k-points."]}, "run_times": {"this_property": ["The learned potential PET-OMat, relaxations of a supercell with an antisite pair (54 atoms, 6 defect positions): 42 s on 16 vCPUs (AMD EPYC).", "r²SCAN relaxation in a fixed cell, 8 runs (54 atoms, 3×3×3 k-mesh): from 50 s (6 steps) to 3.0 min (spin-polarised, 5 steps) on 16 vCPUs (AMD EPYC), summing to 13 min.", "r²SCAN single point, 16 runs: from 14 s (18 atoms, 384 k-points) to 5.6 min (54 atoms, 3×3×3 k-mesh, spin-polarised) on 16 vCPUs (AMD EPYC), summing to 41 min.", "r²SCAN single point (18 atoms, 81 k-points): 14 s on 4 vCPUs (AMD EPYC).", "Together these used 14 vCPU-hours.", "Its runs, timed or not, include those on the perfect crystal."]}}